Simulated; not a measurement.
{"formula": "Sr2InReO6", "space_group": "P2_1/c", "property": "infrared spectrum", "method": {"name": "PBEsol+U (U = 2.5 eV on Re), from the harmonic vibrations at Γ and the Born charges", "program": "dft", "known_error": "In our tests of r²SCAN on 200 measured infrared and Raman lines of 41 crystals, half of the frequencies were within 1.6% and nine in ten within 7%, soft ones worst, but no intensity was compared with a measurement; none of those tests was on a magnet or was in PBEsol+U."}, "notes": ["By symmetry, the optical modes are 12Ag + 12Bg, seen in Raman spectra alone; and 17Au + 16Bu, seen in infrared spectra alone.", "Only a few kinds of bond are examined in naming a mode's motion, so it may also stretch others.", "The lines are at their harmonic, transverse frequencies. Stability away from Γ wasn't calculated. Intensities are areas, averaged over directions and for a mole of the formula as it's written. A relative one has the largest as 100, and is null where symmetry forbids the line. Brackets give the direction of the field that is absorbed. Only the main shares of the kinetic energy are given.", "The values leave out spin–orbit coupling.", "The remaining notes are on the crystal's structure and ground state.", "The magnetic orders were compared without spin–orbit coupling, which is strong on Re, and can change which is lowest.", "r²SCAN can choose the wrong magnetic order, or give one to a crystal that really has none."], "caution": "Some of these results are doubtful; see the notes after them.", "structure": {"cell": {"a": 5.714, "b": 5.737, "c": 9.912, "beta": 125.65}, "sites": [["Sr", "4e", 0.2558, 0.0312, 0.7489], ["In", "2a", 0, 0, 0], ["Re", "2d", 0.5, 0, 0.5], ["O", "4e", 0.1964, 0.0126, 0.2628], ["O", "4e", 0.259, 0.7074, 0.0382], ["O", "4e", 0.335, 0.2273, 0.0331]], "relaxed_in": "r²SCAN", "starting_structure": "a calculated one from the Open Quantum Materials Database"}, "values": {"infrared_active_lines": 33, "strongest_line_cm-1": 585, "its_intensity_km_per_mol": 1679, "total_intensity_km_per_mol": 9886, "highest_polar_longitudinal_frequency_cm-1": 688, "lines": [{"frequency_cm-1": 82, "symmetry": "Au (∥ b)", "relative_intensity": 0, "raman_active": false, "kinetic_energy": "Sr 41%, Re 32%"}, {"frequency_cm-1": 99, "symmetry": "Bu (⊥ b)", "relative_intensity": 3, "raman_active": false, "kinetic_energy": "Re 55%, Sr 20%, O 16%"}, {"frequency_cm-1": 100, "symmetry": "Ag", "relative_intensity": null, "raman_active": true, "kinetic_energy": "Sr 88%"}, {"frequency_cm-1": 105, "symmetry": "Bu (⊥ b)", "relative_intensity": 0, "raman_active": false, "kinetic_energy": "Sr 55%, In 37%"}, {"frequency_cm-1": 106, "symmetry": "Bg", "relative_intensity": null, "raman_active": true, "kinetic_energy": "Sr 89%"}, {"frequency_cm-1": 108, "symmetry": "Au (∥ b)", "relative_intensity": 1, "raman_active": false, "kinetic_energy": "Sr 66%, In 20%"}, {"frequency_cm-1": 116, "symmetry": "Au (∥ b)", "relative_intensity": 0, "raman_active": false, "kinetic_energy": "Sr 55%, Re 26%"}, {"frequency_cm-1": 116, "symmetry": "Ag", "relative_intensity": null, "raman_active": true, "kinetic_energy": "O 51%, Sr 49%"}, {"frequency_cm-1": 121, "symmetry": "Au (∥ b)", "relative_intensity": 0, "raman_active": false, "kinetic_energy": "Re 46%, In 40%"}, {"frequency_cm-1": 133, "symmetry": "Ag", "relative_intensity": null, "raman_active": true, "kinetic_energy": "Sr 92%"}, {"frequency_cm-1": 134, "symmetry": "Bu (⊥ b)", "relative_intensity": 11, "raman_active": false, "kinetic_energy": "Sr 65%, Re 17%"}, {"frequency_cm-1": 135, "symmetry": "Bg", "relative_intensity": null, "raman_active": true, "kinetic_energy": "Sr 76%, O 24%"}, {"frequency_cm-1": 145, "symmetry": "Bu (⊥ b)", "relative_intensity": 7, "raman_active": false, "kinetic_energy": "Sr 63%, Re 16%"}, {"frequency_cm-1": 145, "symmetry": "Bg", "relative_intensity": null, "raman_active": true, "kinetic_energy": "O 81%, Sr 19%"}, {"frequency_cm-1": 146, "symmetry": "Au (∥ b)", "relative_intensity": 9, "raman_active": false, "kinetic_energy": "Sr 65%, Re 16%"}, {"frequency_cm-1": 151, "symmetry": "Bg", "relative_intensity": null, "raman_active": true, "kinetic_energy": "Sr 67%, O 33%"}, {"frequency_cm-1": 154, "symmetry": "Bg", "relative_intensity": null, "raman_active": true, "kinetic_energy": "O 66%, Sr 34%"}, {"frequency_cm-1": 169, "symmetry": "Ag", "relative_intensity": null, "raman_active": true, "kinetic_energy": "Sr 55%, O 45%"}, {"frequency_cm-1": 183, "symmetry": "Au (∥ b)", "relative_intensity": 13, "raman_active": false, "kinetic_energy": "In 50%, O 27%, Re 20%"}, {"frequency_cm-1": 196, "symmetry": "Bu (⊥ b)", "relative_intensity": 23, "raman_active": false, "kinetic_energy": "In 57%, O 31%"}, {"frequency_cm-1": 199, "symmetry": "Bu (⊥ b)", "relative_intensity": 36, "raman_active": false, "kinetic_energy": "In 57%, O 27%"}, {"frequency_cm-1": 205, "symmetry": "Au (∥ b)", "relative_intensity": 15, "raman_active": false, "kinetic_energy": "In 45%, O 34%, Re 18%"}, {"frequency_cm-1": 210, "symmetry": "Ag", "relative_intensity": null, "raman_active": true, "kinetic_energy": "O 94%"}, {"frequency_cm-1": 214, "symmetry": "Bu (⊥ b)", "relative_intensity": 6, "raman_active": false, "kinetic_energy": "In 45%, O 25%, Re 16%"}, {"frequency_cm-1": 214, "symmetry": "Au (∥ b)", "relative_intensity": 3, "raman_active": false, "kinetic_energy": "O 68%, In 26%"}, {"frequency_cm-1": 224, "symmetry": "Au (∥ b)", "relative_intensity": 2, "raman_active": false, "kinetic_energy": "O 42%, In 28%, Re 21%"}, {"frequency_cm-1": 241, "symmetry": "Bu (⊥ b)", "relative_intensity": 5, "raman_active": false, "kinetic_energy": "O 71%, Re 21%"}, {"frequency_cm-1": 249, "symmetry": "Au (∥ b)", "relative_intensity": 3, "raman_active": false, "kinetic_energy": "O 64%"}, {"frequency_cm-1": 252, "symmetry": "Ag", "relative_intensity": null, "raman_active": true, "kinetic_energy": "O 95%"}, {"frequency_cm-1": 254, "symmetry": "Bu (⊥ b)", "relative_intensity": 12, "raman_active": false, "kinetic_energy": "O 63%, Re 29%"}, {"frequency_cm-1": 271, "symmetry": "Bg", "relative_intensity": null, "raman_active": true, "kinetic_energy": "O 90%"}, {"frequency_cm-1": 273, "symmetry": "Ag", "relative_intensity": null, "raman_active": true, "kinetic_energy": "O 97%"}, {"frequency_cm-1": 297, "symmetry": "Au (∥ b)", "relative_intensity": 44, "raman_active": false, "kinetic_energy": "O 69%, Re 26%"}, {"frequency_cm-1": 311, "symmetry": "Bu (⊥ b)", "relative_intensity": 21, "raman_active": false, "kinetic_energy": "O 64%, Re 18%"}, {"frequency_cm-1": 322, "symmetry": "Au (∥ b)", "relative_intensity": 0, "raman_active": false, "kinetic_energy": "O 87%"}, {"frequency_cm-1": 335, "symmetry": "Bu (⊥ b)", "relative_intensity": 30, "raman_active": false, "kinetic_energy": "O 90%"}, {"frequency_cm-1": 340, "symmetry": "Bg", "relative_intensity": null, "raman_active": true, "kinetic_energy": "O 97%"}, {"frequency_cm-1": 346, "symmetry": "Bu (⊥ b)", "relative_intensity": 39, "raman_active": false, "kinetic_energy": "O 78%, Re 17%"}, {"frequency_cm-1": 351, "symmetry": "Bg", "relative_intensity": null, "raman_active": true, "kinetic_energy": "O 99%"}, {"frequency_cm-1": 358, "symmetry": "Bu (⊥ b)", "relative_intensity": 17, "raman_active": false, "kinetic_energy": "O 90%"}, {"frequency_cm-1": 358, "symmetry": "Ag", "relative_intensity": null, "raman_active": true, "kinetic_energy": "O 100%"}, {"frequency_cm-1": 366, "symmetry": "Au (∥ b)", "relative_intensity": 0, "raman_active": false, "kinetic_energy": "O 84%"}, {"frequency_cm-1": 396, "symmetry": "Ag", "relative_intensity": null, "raman_active": true, "kinetic_energy": "O 100%"}, {"frequency_cm-1": 409, "symmetry": "Bg", "relative_intensity": null, "raman_active": true, "kinetic_energy": "O 100%"}, {"frequency_cm-1": 416, "symmetry": "Au (∥ b)", "relative_intensity": 1, "raman_active": false, "kinetic_energy": "O 89%"}, {"frequency_cm-1": 499, "symmetry": "Ag", "relative_intensity": null, "raman_active": true, "kinetic_energy": "O 100%", "motion": "stretches Re–O"}, {"frequency_cm-1": 538, "symmetry": "Bg", "relative_intensity": null, "raman_active": true, "kinetic_energy": "O 100%", "motion": "stretches Re–O"}, {"frequency_cm-1": 548, "symmetry": "Ag", "relative_intensity": null, "raman_active": true, "kinetic_energy": "O 100%", "motion": "stretches Re–O"}, {"frequency_cm-1": 559, "symmetry": "Bu (⊥ b)", "relative_intensity": 0, "raman_active": false, "kinetic_energy": "O 94%", "motion": "stretches Re–O"}, {"frequency_cm-1": 560, "symmetry": "Au (∥ b)", "relative_intensity": 71, "raman_active": false, "kinetic_energy": "O 95%", "motion": "stretches Re–O"}, {"frequency_cm-1": 568, "symmetry": "Au (∥ b)", "relative_intensity": 28, "raman_active": false, "kinetic_energy": "O 95%", "motion": "stretches Re–O"}, {"frequency_cm-1": 573, "symmetry": "Bu (⊥ b)", "relative_intensity": 82, "raman_active": false, "kinetic_energy": "O 96%", "motion": "stretches Re–O"}, {"frequency_cm-1": 585, "symmetry": "Bu (⊥ b)", "relative_intensity": 100, "raman_active": false, "kinetic_energy": "O 96%", "motion": "stretches Re–O"}, {"frequency_cm-1": 591, "symmetry": "Au (∥ b)", "relative_intensity": 4, "raman_active": false, "kinetic_energy": "O 94%", "motion": "stretches Re–O"}, {"frequency_cm-1": 677, "symmetry": "Bg", "relative_intensity": null, "raman_active": true, "kinetic_energy": "O 99%", "motion": "stretches Re–O"}, {"frequency_cm-1": 704, "symmetry": "Bg", "relative_intensity": null, "raman_active": true, "kinetic_energy": "O 100%", "motion": "stretches Re–O"}, {"frequency_cm-1": 767, "symmetry": "Ag", "relative_intensity": null, "raman_active": true, "kinetic_energy": "O 100%", "motion": "stretches Re–O"}]}, "ground_state": {"method": "r²SCAN", "program": "dft", "energy_above_hull_meV_per_atom": 37, "magnetic_order": "ferromagnetic"}, "notes_on_the_results": {"notes": ["In r²SCAN the gap is under 0.3 eV, so the crystal was relaxed again in PBEsol+U, with a U of 2.5 eV on Re. These results are for that crystal, and the structure that is given is the one from which it began. The new cell is 0.9% smaller, and its gap on the k-mesh is 0.39 eV.", "The second strongest line, at 573 cm⁻¹, is 82% as strong as the strongest, so a small error could make them change places.", "The Born charges, as means over directions and each element's atoms, are 2.53 for Sr, 4.19 for In, 5.84 for Re and −2.51 for O. A line's dipole needn't follow from the mean Born charges, since their principal values run from 4.62 to 6.61 for Re and from −4.40 to −1.48 for O.", "The remaining notes are on the crystal's structure and ground state.", "Without a U, the gap in r²SCAN of a compound with moments on an open d shell can be several times too narrow."]}, "run_times": {"this_property": ["PBEsol+U single point, 10 runs (20 atoms, spin-polarised): from 13 s (24 k-points, light settings) to 34 s (36 k-points) on 4 vCPUs (Intel Xeon), summing to 4.2 min.", "PBEsol+U single point, 2 runs (20 atoms, spin-polarised): 22 s (192 k-points) and 24 s (150 k-points) on 16 vCPUs (Intel Xeon).", "PBEsol+U search for the lowest filling of the orbitals, 2 runs (20 atoms, 12 k-points, spin-polarised, light settings): 19 s to 3.0 min each on 4 vCPUs (Intel Xeon).", "PBEsol+U relaxation (20 atoms, 72 k-points, spin-polarised, 9 steps): 24 s on 16 vCPUs (Intel Xeon).", "PBEsol+U single point with band energies, 3 runs (20 atoms, 150 k-points, spin-polarised): from 13 s (bands at 34 k-points) to 56 s (bands at 161 k-points) on 16 vCPUs, summing to 84 s.", "PBEsol+U DFPT Γ-point phonons, permittivity and Born charges with their ground state (20 atoms, 150 k-points, further k-points of its own for the field's response, spin-polarised): 4.9 min on 16 vCPUs (Intel Xeon).", "Together these used 2.5 vCPU-hours."]}}